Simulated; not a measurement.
{"formula": "KGaO2", "space_group": "Pbca", "property": "electric field gradients and quadrupole couplings", "method": {"name": "r²SCAN", "program": "dft", "known_error": "In our tests on 74 crystals, 83 quadrupole couplings of various elements lay typically 10% from the measured ones, and within 25% four times in five, though small ones can be far off."}, "notes": ["The gradients are for atoms at rest. Vzz is the tensor's principal value of largest size. A coupling is the size of eQVzz/h, for the isotope's tabulated quadrupole moment Q (Stone, IAEA, INDC(NDS)-0833, 2021). A site's number counts its element's sites in the structure's order.", "The remaining notes are on the crystal's structure and ground state.", "The gap in r²SCAN is typically 20 to 30% too narrow, by our tests."], "caution": "The crystal's structure or ground state is in some doubt; see the notes after the results.", "structure": {"cell": {"a": 5.507, "b": 11.045, "c": 15.817}, "sites": [["K", "8c", 0.3016, 0.2341, 0.1834], ["K", "8c", 0.2571, 0.4831, 0.0613], ["Ga", "8c", 0.2848, 0.2368, 0.4355], ["Ga", "8c", 0.2631, 0.0088, 0.811], ["O", "8c", 0.0585, 0.0212, 0.2143], ["O", "8c", -0.0773, 0.8024, -0.0144], ["O", "8c", 0.1684, 0.6665, 0.8422], ["O", "8c", 0.1509, 0.092, 0.3992]], "relaxed_in": "r²SCAN", "starting_structure": "a calculated one from the Materials Project"}, "values": {"sites": {"K1": {"Vzz_1e21_V_per_m2": 1.84, "asymmetry": 0.65, "isotope": "39K", "quadrupole_coupling_size_MHz": 2.69, "highest_NQR_line_MHz": 1.44}, "K2": {"Vzz_1e21_V_per_m2": -1.88, "asymmetry": 0.66, "isotope": "39K", "quadrupole_coupling_size_MHz": 2.75, "highest_NQR_line_MHz": 1.47}, "Ga1": {"Vzz_1e21_V_per_m2": -1.26, "asymmetry": 0.69, "Vzz_axis": "at 15° to its shortest bond (to O)", "isotope": "69Ga", "quadrupole_coupling_size_MHz": 5.22, "highest_NQR_line_MHz": 2.81}, "Ga2": {"Vzz_1e21_V_per_m2": 1.39, "asymmetry": 0.22, "Vzz_axis": "at 51° to its shortest bond (to O)", "isotope": "69Ga", "quadrupole_coupling_size_MHz": 5.75, "highest_NQR_line_MHz": 2.9}, "O1": {"Vzz_1e21_V_per_m2": 7.92, "asymmetry": 0.29, "isotope": "17O", "quadrupole_coupling_size_MHz": 4.9, "highest_NQR_line_MHz": 1.45}, "O2": {"Vzz_1e21_V_per_m2": 8.59, "asymmetry": 0.21, "isotope": "17O", "quadrupole_coupling_size_MHz": 5.32, "highest_NQR_line_MHz": 1.58}, "O3": {"Vzz_1e21_V_per_m2": 8.13, "asymmetry": 0.31, "isotope": "17O", "quadrupole_coupling_size_MHz": 5.03, "highest_NQR_line_MHz": 1.48}, "O4": {"Vzz_1e21_V_per_m2": 8.18, "asymmetry": 0.37, "isotope": "17O", "quadrupole_coupling_size_MHz": 5.07, "highest_NQR_line_MHz": 1.48}}}, "ground_state": {"method": "r²SCAN", "program": "dft", "energy_above_hull_meV_per_atom": 0, "magnetic_order": "none"}, "notes_on_the_results": {"notes": ["By Löwdin's projections, Ga1's p orbital along the axis of Vzz holds 0.47 electrons, and the two across it 0.45 each on average; Ga2's p orbital along the axis of Vzz holds 0.46 electrons, and the two across it 0.45 each on average. These counts move charge from anions to cations, so they compare only between sites with like neighbours, and to about 0.03 electron. In our tests an imbalance of under 0.2 electron followed the gradient poorly.", "The remaining notes are on the crystal's structure and ground state.", "The crystal's relaxation moved far from the starting structure."]}, "run_times": {"this_property": ["r²SCAN single point with electric field gradients (64 atoms, 48 k-points): 67 s on 16 vCPUs (Intel Xeon).", "r²SCAN single point (64 atoms, 48 k-points): 1.8 min on 16 vCPUs (Intel Xeon).", "Together these used 46 vCPU-minutes."]}}